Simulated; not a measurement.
{"formula": "Hf6Fe16Si7", "space_group": "Fm-3m", "property": "magnetic ground state among collinear orders", "method": {"name": "r²SCAN", "program": "dft", "known_error": "On metals of V to Ni other than oxides and halides in our tests, it told rightly whether a magnet has a net moment or is an antiferromagnet in 82 of 96, made strong magnets' net moments 14% too large on average, and gave moments to 13 of 22 that have no magnetic order. Its competing phases and elements may have used one too. Put on one zero, their energies agreed within 0.13 meV per atom in nine of ten, but about one magnetic run in fifty ended in another state."}, "notes": ["The moments are spins alone, and a site's is that within a sphere whose radius is about 0.4 of its atom's shortest bond.", "A label such as Fe1 counts that element's sites, in the structure's order.", "The values with spin–orbit coupling rest on a further run, with no atom moved and the spins started along c. All the others leave it out.", "r²SCAN puts the magnetic metals Cr, Fe and Co too low in energy beside many of their compounds, so one that has been made can seem unstable, most of all where that element is among its competing phases.", "r²SCAN can give a metal moments that are too large, or that the real one lacks, and can choose the wrong order."], "caution": "Some of these results are doubtful; see the notes after them.", "values": {"magnetic_order": "antiferromagnetic", "kind_of_order_is_decided_in_this_method": true, "net_moment_μB_per_formula_unit": 0.0, "site_moments_μB": {"Fe1": [2.41, -2.41], "Fe2": [2.28, -2.28], "Si2": [0.04, -0.04, 0.0]}, "with_spin_orbit": {"sizes_of_spin_moments_μB": {"Fe": {"from": 2.27, "to": 2.4}}}, "without_it_on_the_same_k_points": {"sizes_of_spin_moments_μB": {"Fe": {"from": 2.28, "to": 2.41}}}, "list_of_orders": [{"order": "the ground state's order (spins opposed in none of the Fe1–Fe2 pairs at 2.59 Å and 2/3 of the Fe1–Fe1 pairs at 2.71 Å)", "energy_meV_per_magnetic_atom": -4.4}, {"order": "spins opposed in none of the Fe1–Fe2 pairs at 2.59 Å and 1/3 of the Fe1–Fe1 pairs at 2.71 Å", "energy_meV_per_magnetic_atom": -2.9}, {"order": "parallel spins", "energy_meV_per_magnetic_atom": 0}]}, "structure": {"cell": {"a": 11.555}, "sites": [["Hf", "24e", 0.3001, 0, 0], ["Fe", "32f", 0.1202, 0.1202, 0.1202], ["Fe", "32f", 0.3273, 0.3273, 0.3273], ["Si", "4a", 0, 0, 0], ["Si", "24d", 0, 0.25, 0.25]], "relaxed_in": "r²SCAN", "starting_structure": "a calculated one from the Materials Project"}, "ground_state": {"method": "r²SCAN", "program": "dft", "energy_above_hull_meV_per_atom": 63}, "notes_on_the_results": {"notes": ["By their coarse meshes of k-points, the list's energies can be several meV off.", "Spins are parallel out to 2.54 Å, and opposed in 2/3 of the Fe1–Fe1 pairs at 2.78 Å and in 2/3 at 3.93 Å.", "This is the lowest state found from 72 collinear starts. The list's distances and energies, per Fe, are from rougher runs with fewer k-points, on the structure relaxed from parallel spins. With the two compared states relaxed and with the full k-points, this state lies 18.3 meV per Fe below parallel spins. The list leaves out further states, from +15.6 up.", "In its magnetic order, a distortion strains the crystal by up to 0.9% and shifts atoms by up to 0.08 Å, which is averaged out in the structure that is given."]}}